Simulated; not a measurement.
{"formula": "C15H8Br2N2", "space_group": "P-1", "property": "relaxed structure and formation energy", "method": {"name": "r²SCAN+rVV10", "program": "dft", "known_error": "On molecular and organic crystals with hydrogen in our tests, none with a Hubbard U, it put 14 formation energies 0.1 eV per atom below their measured enthalpies, and made volumes 5% too small, on average. Its competing phases and elements may have used any of our builds. Put on one zero, their energies agreed within 0.13 meV per atom in nine of ten, but about one magnetic run in fifty ended in another state."}, "notes": ["The hull is built from a list of measured and predicted phases of these elements, in the same method. Most of those were relaxed by a learned potential and then loosely by DFT, which in a few left the potential's cell as it was.", "The formation energy leaves out zero-point energy, which matters with so much hydrogen.", "The cohesive energy is relative to free atoms, and not to free molecules.", "An organic compound can lie far above the hull and still keep, since its bonds change only over high barriers.", "The groups are judged by their atoms' distances, and leave out bonds to metals.", "A label such as C1 counts that element's sites, in the structure's order.", "The formation energy is relative to graphite, H₂ molecules, N₂ molecules and solid Br₂.", "Our list of phases has no other structure of this formula, so none was compared.", "In a crystal of molecules, the gap in r²SCAN+rVV10 was typically 35 to 45% narrower than by G₀W₀ in our tests."], "values": {"formation_energy_eV_per_atom": 0.16, "energy_above_hull_meV_per_atom": 427, "cohesive_energy_eV_per_atom": 5.28, "band_gap_eV": 2.48, "gap_is_direct": false, "least_direct_gap_eV": 2.58, "density_g_per_cm3": 1.93, "volume_Å3_per_atom": 12.0, "magnetic_order": "none", "covalent_groups_of_non_metals_per_formula_unit": {"C15H8Br2N2": 1}, "dimensions_of_bonding": 0, "is_polar": false, "nearest_neighbours_Å": {"C–H": 1.08, "C–N": 1.16, "C–C": 1.38, "C–Br": 1.89}, "neighbours": {"C1, C6, C8, C9, C10, C11, C12 and C15": "1 H at 1.08 to 1.09 Å and 2 C at 1.38 to 1.40 Å (C–C–C 118 to 121°)", "C2": "1 N at 1.16 Å and 1 C at 1.44 Å (N–C–C 178°)", "C3 and C7": "3 C at 1.39 to 1.48 Å", "C4": "1 N at 1.26 Å and 2 C at 1.43 and 1.47 Å", "C5": "3 C (1 at 1.44, 1 at 1.47 and 1 at 1.48 Å) and 1 N at 1.56 Å", "C13 and C14": "2 C at 1.39 Å (122° apart) and 1 Br at 1.89 to 1.90 Å", "H1, H2, H3, H4, H5, H6, H7 and H8": "1 C at 1.08 to 1.09 Å", "N1": "1 C at 1.16 Å", "N2": "2 C at 1.26 and 1.56 Å (61° apart)", "Br1 and Br2": "1 C at 1.89 to 1.90 Å"}, "lowest_mixture_of_other_formulas": [{"formula": "C", "share_of_atoms": 0.556}, {"formula": "NH4Br", "space_group": "P-43m", "share_of_atoms": 0.444, "formation_energy_eV_per_atom": -0.6, "structure_is_from": "the Materials Project"}], "energy_above_that_mixture_meV_per_atom": 427}, "structure": {"cell": {"a": 7.033, "b": 7.46, "c": 14.427, "alpha": 102.45, "beta": 97.32, "gamma": 115.15}, "sites": [["C", "2i", 0.0094, 0.2683, 0.4868], ["C", "2i", 0.0425, 0.4816, 0.7819], ["C", "2i", 0.0492, 0.2643, 0.3937], ["C", "2i", 0.0949, 0.7204, 0.6804], ["C", "2i", 0.1332, 0.6914, 0.7771], ["C", "2i", 0.1495, 0.2545, 0.5583], ["C", "2i", 0.193, 0.8593, 0.8692], ["C", "2i", 0.2045, 0.8224, 0.9601], ["C", "2i", 0.2345, 0.0569, 0.8646], ["C", "2i", 0.2296, 0.2453, 0.3726], ["C", "2i", 0.2594, 0.9805, 0.0458], ["C", "2i", 0.2872, 0.2154, 0.9493], ["C", "2i", 0.3009, 0.1757, 0.0388], ["C", "2i", 0.3274, 0.2351, 0.5353], ["C", "2i", 0.3694, 0.2303, 0.4436], ["H", "2i", 0.1312, 0.7181, 0.497], ["H", "2i", 0.1195, 0.2561, 0.6302], ["H", "2i", 0.1702, 0.6687, 0.9647], ["H", "2i", 0.2236, 0.0889, 0.7948], ["H", "2i", 0.2681, 0.9509, 0.1161], ["H", "2i", 0.2603, 0.2418, 0.3008], ["H", "2i", 0.3146, 0.3671, 0.945], ["H", "2i", 0.5083, 0.2153, 0.4267], ["N", "2i", 0.0314, 0.6887, 0.2166], ["N", "2i", 0.28, 0.7329, 0.7034], ["Br", "2i", 0.3791, 0.3982, 0.1537], ["Br", "2i", 0.4812, 0.7876, 0.3686]], "relaxed_in": "r²SCAN+rVV10", "before_relaxation": {"source": "a measured one from the Crystallography Open Database", "space_group": "P-1", "cell": {"a": 7.18, "b": 7.686, "c": 14.4, "alpha": 101.65, "beta": 95.52, "gamma": 113.28}, "sites": [["C", "2i", 0.0148, 0.2651, 0.4876], ["C", "2i", 0.0241, 0.4834, 0.7828], ["C", "2i", 0.0607, 0.2679, 0.3962], ["C", "2i", 0.0764, 0.7102, 0.6767], ["C", "2i", 0.1123, 0.684, 0.7735], ["C", "2i", 0.1458, 0.2491, 0.5584], ["C", "2i", 0.1776, 0.8451, 0.8631], ["C", "2i", 0.1918, 0.8135, 0.9542], ["C", "2i", 0.2221, 0.0347, 0.8564], ["C", "2i", 0.239, 0.2515, 0.3768], ["C", "2i", 0.2521, 0.9636, 0.0365], ["C", "2i", 0.2835, 0.1878, 0.9388], ["C", "2i", 0.2994, 0.1509, 0.0282], ["C", "2i", 0.324, 0.2362, 0.5372], ["C", "2i", 0.3707, 0.2355, 0.4472], ["H", "2i", 0.1056, 0.7259, 0.4989], ["H", "2i", 0.1146, 0.247, 0.6195], ["H", "2i", 0.1596, 0.6868, 0.9598], ["H", "2i", 0.2106, 0.0589, 0.7958], ["H", "2i", 0.261, 0.9393, 0.0971], ["H", "2i", 0.2702, 0.2514, 0.3156], ["H", "2i", 0.3138, 0.3146, 0.9339], ["H", "2i", 0.4903, 0.2244, 0.4338], ["N", "2i", 0.0432, 0.674, 0.2111], ["N", "2i", 0.2515, 0.7118, 0.6948], ["Br", "2i", 0.3872, 0.3642, 0.1402], ["Br", "2i", 0.4946, 0.7847, 0.366]]}}, "measured": ["Measured at an unlisted temperature: a = 7.180 Å, b = 7.686 Å, c = 14.400 Å, α = 101.65°, β = 95.52° and γ = 113.28° (Wang et al., The Journal of organic chemistry, 2018; COD 4034725). The relaxed volume is 7.5% smaller. In the measured cell, the relaxed fractional coordinates put the farthest atom 0.40 Å from its measured place."], "notes_on_the_results": {"notes": ["DFT reaches this structure both by itself and after a learned potential has taken the relaxation's first steps. No distortion of lower symmetry was looked for, except any that an order of spins or orbitals brings, so the crystal may be unstable against one.", "Its volume ends 8% smaller than in the measured structure from which it began. The calculation leaves out thermal and zero-point expansion.", "The strongest bonds, judged by their lengths, form separate C₁₅H₈N₂Br₂ groups, and the shortest contact between those is H–H at 2.42 Å. Between atoms other than H it is N–Br at 3.30 Å.", "No moments survive from a start with parallel spins.", "The band gap is indirect, from the zone-boundary point k = (0.5, 0, 0) to the zone-boundary point k = (0, 0, 0.5). The least direct gap lies at the zone-boundary point k = (0.5, −0.5, 0.5). Here k is in the reciprocal axes of the conventional cell."]}, "run_times": {"relaxation_and_ground_state": ["The learned potential PET-MAD, first guess at the structure, which DFT may not use (54 atoms): 33 s on 4 vCPUs (AMD EPYC).", "r²SCAN+rVV10 single point, 2 runs (54 atoms, 18 k-points, spin-polarised): 12 to 14 s each on 16 vCPUs (AMD EPYC).", "r²SCAN+rVV10 relaxation, 5 runs (54 atoms): from 6 s (12 k-points, 2 steps) to 43 s (18 k-points, 16 steps) on 16 vCPUs, summing to 1.9 min.", "r²SCAN+rVV10 single point with band energies, 2 runs (54 atoms, 18 k-points): 20 s (bands at 67 k-points) and 21 s (bands at 52 k-points) on 16 vCPUs.", "Together these used 50 vCPU-minutes."]}}